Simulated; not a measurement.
{"formula": "Zr2Ru5AlB2", "space_group": "P4/mbm", "property": "electric field gradients and quadrupole couplings", "method": {"name": "r²SCAN", "program": "dft", "known_error": "In our tests on 74 crystals, 83 quadrupole couplings of various elements lay typically 10% from the measured ones, and within 25% four times in five, though small ones can be far off."}, "notes": ["The gradients are for atoms at rest. Vzz is the tensor's principal value of largest size. A coupling is the size of eQVzz/h, for the isotope's tabulated quadrupole moment Q (Stone, IAEA, INDC(NDS)-0833, 2021). A site's number counts its element's sites in the structure's order."], "caution": "Some of these results are doubtful; see the notes after them.", "structure": {"cell": {"a": 9.322, "c": 3.063}, "sites": [["Zr", "4g", 0.1754, 0.6754, 0], ["Ru", "2c", 0, 0.5, 0.5], ["Ru", "8j", 0.0705, 0.2154, 0.5], ["Al", "2a", 0, 0, 0], ["B", "4g", 0.3755, 0.8755, 0]], "relaxed_in": "r²SCAN", "starting_structure": "a calculated one from the Alexandria database"}, "values": {"sites": {"Zr": {"Vzz_1e21_V_per_m2": 6.47, "asymmetry": 0.73, "isotope": "91Zr", "quadrupole_coupling_size_MHz": 27.6, "highest_NQR_line_MHz": 7.63}, "Ru1": {"Vzz_1e21_V_per_m2": -8.08, "asymmetry": 0.3, "isotope": "101Ru", "quadrupole_coupling_size_MHz": 89.9, "highest_NQR_line_MHz": 26.5}, "Ru2": {"Vzz_1e21_V_per_m2": -2.96, "asymmetry": 0.09, "isotope": "101Ru", "quadrupole_coupling_size_MHz": 32.9, "highest_NQR_line_MHz": 9.86}, "Al": {"Vzz_1e21_V_per_m2": 0.87, "asymmetry": 0.0, "Vzz_axis": "along c", "isotope": "27Al", "quadrupole_coupling_size_MHz": 3.09, "highest_NQR_line_MHz": 0.926}, "B": {"Vzz_1e21_V_per_m2": 0.12, "asymmetry": 0.72, "isotope": "11B", "quadrupole_coupling_size_MHz": 0.115, "highest_NQR_line_MHz": 0.062}}}, "ground_state": {"method": "r²SCAN", "program": "dft", "energy_above_hull_meV_per_atom": 0, "magnetic_order": "none"}, "notes_on_the_results": {"notes": ["By Löwdin's projections, Al's p orbital along the axis of Vzz holds 0.71 electrons, and the two across it 0.82 each on average. These counts move charge from anions to cations, so they compare only between sites with like neighbours, and to about 0.03 electron. In our tests an imbalance of under 0.2 electron followed the gradient poorly.", "At Zr, Ru1, Ru2 and B, a coarser mesh of k-points may change the gradient by up to a quarter, or by 0.04 × 10²¹ V/m² where it is small."]}, "run_times": {"this_property": ["r²SCAN single point with electric field gradients, 2 runs (20 atoms): 13 s (324 k-points) and 18 s (700 k-points) on 16 vCPUs.", "r²SCAN single point (20 atoms, 324 k-points): 15 s on 16 vCPUs (AMD EPYC).", "Together these used 12 vCPU-minutes."]}}